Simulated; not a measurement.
{"film": "amorphous In–Ga–Zn oxide (In:Ga:Zn = 3:1:1)", "defect": "an oxygen vacancy", "series": "Oxygen vacancies in amorphous In–Ga–Zn oxide (In:Ga:Zn = 3:1:1), from site to site", "method": "Plane-wave PAW DFT in our DFT code, at the one k-point (¼, ¼, ¼) and at the film's own fixed lattice. r²SCAN found the structures, with the middle of a smooth cutoff at 330 eV in the searches and then at 540 eV. HSE06, DD-PBE0 and HISS are single points at those structures, at 510 eV. DD-PBE0 has 1/ε∞ = 0.26 of exact exchange, by the film's calculated ε∞, and HISS is a double range-separated hybrid. An even number of electrons was relaxed without spin, and then tested for a lower magnetic state in r²SCAN, but in the hybrids only at saddles with a narrow gap. \"HSE06, relaxed\" is no single point, but has each structure converged again in HSE06. At each charge DFT relaxed starting structures about the site, and for a full shell that stayed there a learned potential proposed more. The lowest form at the site was taken, which needn't be the lowest in the cell. Where hops were searched, it then settled, step by step, into any lower minimum that it reaches with its electrons kept, either over less than 0.2 eV or, if that minimum is no hop away, by a way no higher than its lowest hop. Values are for the settled form unless they say otherwise. A vacancy lies at that O site of the perfect film which is left over when all O are matched to those by the least movement, so it can move while trapped electrons stay on some of the same metals. An ionised one often settles at another site, and its main level then includes that move. Annealing, which wasn't done, would let an ionised one find lower sites and the glass close up further about it, and so raise its levels. A formation energy has the Fermi level at the conduction edge, counts O from ½O₂ and H from ½H₂ at rest, and has Kumagai and Oba's correction for a charge's images. A level (q/q′) is the Fermi level at which those charges tie. Levels are counted from the same method's conduction edge in the perfect cell, with its atoms at rest, so a negative one is in the gap and a positive one in the band. That edge is at Γ, from a 2×2×2 mesh. Electrons that spread over more than a quarter of the atoms are the band's, and give no value. Atoms' shares and charges, lengths and harmonic wavenumbers are r²SCAN's. A free energy adds the ideal gas and three modes for each atom that comes or goes, and no other change in the film's vibrations or edges. To see whether the glass itself had relaxed, each full shell's form was undone, with any missing O put back in the best of up to 25 holes. A form one hop away wasn't, and may include such a gain. It's the end of one of the lowest few hops, and others may end lower. In, Ga and Zn count as bonded to O within 2.65, 2.35 and 2.5 Å, and to H within 2.45, 2.2 and 2.25. A bond to O is broken or made if it passes that by 0.15 Å on both sides. Coordinates are in Å from the O, the vacant site, the H or the middle of two H.", "film's_making": "The film is modelled by 8 cubic, periodic and stoichiometric cells of 168 atoms, with no surface and no hydrogen of their own. A learned potential cooled each from a melt, at 10 K/ps from 1,900 to 700 K, at no pressure. r²SCAN relaxed the cells to zero pressure, though a cube keeps a shear stress of about 1 GPa, and aged them: it put a vacancy (neutral, and +2) or a proton at each O, or a hydride beside each metal atom, relaxed, undid that and relaxed again, and kept any form that was over 0.04 eV lower with no O–O or metal–metal bond. A wider search can still find lower ones. A sputtered or ALD film isn't made so, and its structure may differ.", "known_errors": "At 34 sites r²SCAN's search was repeated with twice the effort and another seed. Of their 60 forms, 49 kept their energy within 0.05 eV. Seven came out lower, by up to 0.4 eV (about 30% of r²SCAN's gap), and four higher, by up to 0.75. Forms in five compositions were relaxed again in cells eight times as large, in r²SCAN at the lower cutoff and with no new search. Some bare vacancies then gave their electrons to the band, and fell by 0.4 to 1.5 eV (30% of r²SCAN's gap or more), so the small cell can hold forms that a film wouldn't. They were all three neutral ones whose filled level lay within 0.3 eV of the conduction edge, three of 13 from there to 0.7, and seven of nine at +1 within 0.6, but none of 13 deeper forms. With electrons kept at the defect, 39 levels moved by 0.05 eV (root mean square; 4% of that gap), and 81 formation energies by 0.06, but 20 others, in which more than five atoms move over 0.5 Å, by 0.18 (15%). At the same structures, 16 r²SCAN levels differed in VASP by 0.04 eV, and 40 formation energies by 0.07 (root mean squares; 3 and 5% of the gap). From each method's conduction edge, 29 levels lay on average 0.57 eV higher in r²SCAN than in the RPA with G₀W₀'s edge, and 0.40 higher in HSE06 (19 and 14% of G₀W₀'s gap). DD-PBE0's and HISS's differed from the RPA's by 2 and 5% of it (root mean squares), though their gaps are 17% wider. Where the ionised vacancy barely stays at its site, how far it settles depends on the search. ", "lab_check": "We found no measured thermodynamic level or formation energy of this defect in an amorphous film, so those and their trends with composition are unchecked. In crystalline ZnO, each method makes the vacancy deep, with no stable +1 charge, as is observed. Its filled level's depth there was 32% (1.0 eV) less than its absorption peak's energy in HSE06, which misses our bar of 0.8 eV, and 9 to 11% less in DD-PBE0 and HISS. With no bar set, 53 neutral vacancies' filled levels in amorphous InGaZnO₄ were compared with the mean optical depths of states in two sorts of transistor, which were put down to vacancies only by comparison with DFT. On average HSE06's were 17 and 31% too shallow, DD-PBE0's 36 and 13% too deep, and HISS's within 15%. HSE06's gap of amorphous InGaZnO₄ is 21% under measured ones, and DD-PBE0's and HISS's are 8 to 9% over.", "cell": {"atoms": "In42 Ga14 Zn14 O98", "side_Å": 13.01, "film's_density_g/cm³": 6.27}, "site": "cell 1, site 124 (In3), an O that was chosen at random, apart from its cell's others", "that_O_in_the_perfect_film": {"its_metals_(and_how_many_O_each_has)": "In at 2.06 Å (5 O), In at 2.06 Å (5 O), In at 2.17 Å (6 O)", "Bader_charge_e": -1.26, "electron's_potential_energy_over_the_mean_at_O_eV": 0.01, "atoms_within_3.5_Å_xyz": "O 0.00 0.00 0.00; In 1.43 -0.26 -1.46; In -1.78 0.21 -1.03; In 1.19 -0.59 1.71; O 2.75 -0.93 0.14; O 1.59 1.40 2.03; O -0.13 -2.88 -0.89; O -1.38 -1.15 -2.65; O -1.46 2.17 1.96; O 2.64 1.54 -1.18; O -2.88 -1.52 -0.37; Zn -1.65 -2.88 0.22"}, "cell's_gap_eV": {"r²SCAN": 1.2, "HSE06": 2.21, "DD-PBE0": 3.0, "HISS": 3.12, "HSE06, relaxed": 2.32}, "calculated_static_permittivity_in_the_correction": 13.9, "charges": [{"charge": "+2", "starting_structures": "26, of which 9 went to another place or bonding", "has_settled_at_another_O_site": {"its_metals_(and_how_many_O_each_has)": "Zn at 1.98 Å (5 O), Zn at 2.05 Å (5 O), In at 2.08 Å (5 O), In at 2.46 Å (6 O)", "Bader_charge_e": -1.28, "electron's_potential_energy_over_the_mean_at_O_eV": 0.24}, "from_the_chosen_site_Å": 5.56, "film's_change": {"furthest_move": "O by 3.33 Å", "move_over_0.5_Å": "9 O, 2 In and 2 Zn", "bonds_broken": "5 In–O, 1 Ga–O and 5 Zn–O", "bonds_made": "5 In–O, 1 Ga–O and 3 Zn–O"}, "atoms_within_3.5_Å_xyz": "O 1.35 -0.31 1.08; In -0.13 1.20 1.54; O -0.03 2.13 -0.60; Zn 1.81 -1.30 -0.48; Zn 0.35 0.93 -2.07; O -1.81 0.12 1.85; O -1.48 -2.30 -0.75; O 1.55 -0.58 -2.38; In -2.25 -1.72 1.05; O -1.50 0.19 -2.79; Zn 0.84 -1.48 2.89; O -0.56 -2.62 2.03; In 3.08 1.05 0.90; Zn -1.49 -1.72 -2.58; O 1.62 2.39 1.93", "formation_energy_eV": {"r²SCAN": 2.2, "HSE06": 2.24, "DD-PBE0": 2.95, "HISS": 3.14, "HSE06, relaxed": 2.28}, "of_which_the_images'_correction_in_r²SCAN_eV": 0.43, "a_lower_form_one_hop_away": {"hop": "the vacancy moves", "barrier_in_r²SCAN_eV": 0.71, "formation_energy_eV": {"r²SCAN": 1.82, "HSE06": 2.0, "DD-PBE0": 2.71, "HISS": 3.1, "HSE06, relaxed": 2.04}}, "formation_energy_at_the_chosen_site,_before_it_settles_eV": {"r²SCAN": 3.06, "HSE06": 3.08, "DD-PBE0": 3.76, "HISS": 3.88}}, {"charge": "+1", "starting_structures": "4, of which 1 gave electrons to the conduction band", "trapped_electrons": {"of_the_highest_filled_level": "In with 4 O has 18% (and gains 0.32 e), In with 4 O has 18% (and gains 0.36 e)", "closest_of_those_metals": "In–In at 3.09 Å, against 3.27 in the perfect film"}, "film's_change": {"furthest_move": "O by 0.69 Å", "move_over_0.5_Å": "1 O and 1 In"}, "trapped_electrons'_Kohn–Sham_level_eV": {"r²SCAN": -1.05, "HSE06": -1.72, "DD-PBE0": -2.47, "HISS": -2.41, "HSE06, relaxed": -1.66}, "formation_energy_eV": {"r²SCAN": 3.39, "HSE06": 3.42, "DD-PBE0": 3.8, "HISS": 4.15, "HSE06, relaxed": 3.44}, "of_which_the_images'_correction_in_r²SCAN_eV": 0.1}, {"charge": "0", "starting_structures": "30, of which 1 trapped their charge elsewhere in the film", "trapped_electrons": {"of_the_highest_filled_level": "In with 4 O has 18% (and gains 0.54 e), In with 4 O has 18% (and gains 0.56 e)", "closest_of_those_metals": "In–In at 2.80 Å, against 3.27 in the perfect film"}, "film's_change": {"furthest_move": "O by 0.57 Å", "move_over_0.5_Å": "1 O"}, "atoms_within_3.5_Å_xyz": "In 1.16 -0.09 -1.29; In -1.60 0.28 -1.08; O 1.18 1.35 1.65; In 1.58 -0.60 2.01; O 2.67 -0.93 0.18; O -0.11 -2.79 -0.85; O -2.82 -1.42 -0.34; Zn -1.64 -2.81 0.27; O 2.64 1.55 -1.16; O -1.45 -1.19 -2.69; O -1.54 2.20 1.92", "trapped_electrons'_Kohn–Sham_level_eV": {"r²SCAN": -0.76, "HSE06": -1.38, "DD-PBE0": -2.12, "HISS": -1.95, "HSE06, relaxed": -1.46}, "formation_energy_eV": {"r²SCAN": 2.82, "HSE06": 2.52, "DD-PBE0": 2.54, "HISS": 2.8, "HSE06, relaxed": 2.53}}], "level_(+2/0)_from_the_conduction_edge_eV": {"r²SCAN": 0.31, "HSE06": 0.14, "DD-PBE0": -0.2, "HISS": -0.17, "HSE06, relaxed": 0.12}, "that_level_with_the_lower_forms_one_hop_away_eV": {"r²SCAN": 0.5, "HSE06": 0.26, "DD-PBE0": -0.08, "HISS": -0.15, "HSE06, relaxed": 0.25}, "stable_charge_at_the_conduction_edge,_before_any_hop": {"r²SCAN": "+2", "HSE06": "+2", "DD-PBE0": "0", "HISS": "0", "HSE06, relaxed": "+2"}, "those_methods_agree_on_it": false, "levels_with_every_charge_at_the_chosen_site_eV": {"(+2/0)": {"r²SCAN": -0.12, "HSE06": -0.28, "DD-PBE0": -0.61, "HISS": -0.54}, "(+2/+1)": {"r²SCAN": 0.33, "HSE06": 0.35, "DD-PBE0": 0.03, "HISS": 0.28}, "(+1/0)": {"r²SCAN": -0.57, "HSE06": -0.9, "DD-PBE0": -1.25, "HISS": -1.36, "HSE06, relaxed": -0.91}}, "correlation_energy_U_there,_the_second_electron's_level_less_the_first's_eV": {"r²SCAN": -0.9, "HSE06": -1.25, "DD-PBE0": -1.29, "HISS": -1.63}, "notes": ["At charge +2, the film doesn't go back once the defect is undone, but in r²SCAN stays 0.18 eV over where it began."], "note_on_the_runs": "A run of rough relaxations has up to four, with the time of all and the steps of the longest.", "run_times": ["rough r²SCAN relaxations of a search, in our DFT code, 34 runs (167 to 168 atoms): 60 to 816 s each on 8 vCPUs (AMD EPYC, Intel Xeon).", "relaxations with a learned potential, and not DFT, 2 runs (167 atoms): 8 to 11 s each on one shared H100.", "r²SCAN relaxation and single point, in our DFT code, 5 runs (167 to 168 atoms): 218 to 740 s each on 8 vCPUs (AMD EPYC).", "single points in HSE06, DD-PBE0, HISS, with the search for lower states, in our DFT code, 5 runs (167 to 168 atoms): 37 to 149 s each on one H200.", "HSE06 relaxation and single point, in our DFT code, 5 runs (167 to 168 atoms): 21 to 62 s each on one H200.", "rough r²SCAN relaxations of a search, in our DFT code (167 atoms): 230 s on 4 vCPUs (AMD EPYC).", "the molecule O₂ in each method, in our DFT code (2 atoms): 46 s on one H200.", "r²SCAN force constants by finite differences, in our DFT code (168 atoms): 298 s on 8 vCPUs (AMD EPYC).", "r²SCAN relaxation and single point, in our DFT code (168 atoms): 18 s on one H200.", "single points in r²SCAN, HSE06, DD-PBE0, HISS, with the search for lower states, in our DFT code (168 atoms): 128 s on one H200.", "single points in HSE06, with the search for lower states, in our DFT code (168 atoms): 41 s on one H200."]}